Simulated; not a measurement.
{"formula": "Al2Si2O5(OH)4", "space_group": "Cc", "property": "Bader charges", "method": {"name": "r²SCAN+rVV10, with Bader's analysis of the density", "program": "our DFT code", "known_error": "In our tests on over 100 crystals, our DFT code's and VASP's mean charges of an element differed by 0.01 e in the median, and by about 0.3 e at most, in perchlorates, where our DFT code's match a calculation with all the electrons."}, "notes": ["Sites are numbered by element in the order of the structure's list, and are given only where an element's atoms differ by 0.05 e or more.", "A Bader charge is not an oxidation state: in a salt it's usually smaller, and in an alloy it also counts how the atoms share the space.", "Our own script averages the atoms' charges, and gives any maximum of the density on a bond between two like atoms of a non-metal or metalloid to those atoms.", "The remaining notes are on the crystal's structure and ground state.", "The gap in r²SCAN+rVV10 is typically 20 to 30% too narrow, by our tests."], "values": {"mean_charges_e": {"Al": 2.6, "H": 0.61, "Si": 3.34, "O": -1.59}, "charges_of_unlike_sites_e": {"O1": -1.49, "O2": -1.69, "O3": -1.68, "O4": -1.48, "O5": -1.49, "O6": -1.45, "O7": -1.69, "O8": -1.69, "O9": -1.68}, "mean_basin_volumes_Å3": {"Al": 3.2, "H": 2.3, "Si": 2.7, "O": 15.5}}, "structure": {"cell": {"a": 5.14, "b": 8.928, "c": 14.252, "beta": 96.56}, "sites": [["Al", "4a", 0, 0.0846, 0], ["Al", "4a", 0.0053, 0.2503, 0.499], ["H", "4a", 0.1226, 0.2459, 0.8694], ["H", "4a", 0.1421, 0.0803, 0.3716], ["H", "4a", 0.1085, 0.4427, 0.3748], ["H", "4a", 0.4311, 0.1784, 0.574], ["Si", "4a", 0.4069, 0.1009, 0.1923], ["Si", "4a", 0.4194, 0.4296, 0.1932], ["O", "4a", 0.099, 0.0817, 0.4356], ["O", "4a", 0.1523, 0.4939, 0.2282], ["O", "4a", 0.1602, 0.0327, 0.2406], ["O", "4a", 0.173, 0.3913, 0.4317], ["O", "4a", 0.1742, 0.2262, 0.9353], ["O", "4a", 0.3374, 0.2719, 0.5755], ["O", "4a", 0.3422, 0.1108, 0.0799], ["O", "4a", 0.4114, 0.4209, 0.0805], ["O", "4a", 0.4651, 0.2642, 0.2402]], "relaxed_in": "r²SCAN+rVV10", "starting_structure": "a measured one from the Crystallography Open Database"}, "ground_state": {"method": "r²SCAN+rVV10", "program": "our DFT code", "energy_above_hull_meV_per_atom": 10, "magnetic_order": "none"}, "run_times": {"this_property": ["Our DFT code, r²SCAN+rVV10 single point with Bader charges (34 atoms, 120 k-points): 20 s on 16 vCPUs (AMD EPYC)."]}}